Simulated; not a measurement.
{"formula": "La2ZrS5", "space_group": "Pnma", "property": "relaxed structure and ground state", "method": {"name": "vdW-DF-cx", "program": "VASP 6.6.1", "in_general": "The crystal is relaxed with density functional theory in VASP, a plane-wave PAW code, using vdW-DF-cx, a nonlocal van der Waals functional, with spin. DFT starts from a learned potential's guess (PET-MAD or PET-OMat) where that lies near the starting structure, and from the starting structure too where the guess goes far. A few collinear magnetic orders are tried wherever a moment survives, and the relaxation keeps the starting symmetry unless such an order lowers it. All this is at 0 K, for perfectly ordered crystals, without zero-point energy, spin–orbit coupling or a Hubbard U. VASP gives the energies, forces and stresses, and our own optimiser moves the atoms and the cell, with the stress corrected for the finite cutoff."}, "structure": {"cell": {"a": 11.312, "b": 8.215, "c": 7.323}, "sites": [["La", "8d", 0.1704, 0.0023, 0.0649], ["Zr", "4c", 0.0116, 0.25, 0.5738], ["S", "4c", 0.0043, 0.25, 0.943], ["S", "4c", 0.1957, 0.25, 0.3628], ["S", "4c", 0.29, 0.25, 0.844], ["S", "8d", 0.0705, 0.5363, 0.6813]], "relaxed_in": "vdW-DF-cx", "starting_structure": "a measured one from the Crystallography Open Database", "before_relaxation": {"space_group": "Pnma", "cell": {"a": 11.478, "b": 8.201, "c": 7.38}, "sites": [["La", "8d", 0.1712, 0.0018, 0.0584], ["Zr", "4c", 0.01, 0.25, 0.5709], ["S", "4c", 0.0044, 0.25, 0.9423], ["S", "4c", 0.1931, 0.25, 0.3594], ["S", "4c", 0.2915, 0.25, 0.84], ["S", "8d", 0.0736, 0.5347, 0.6777]]}}, "values": {"volume_Å3_per_atom": 21.27, "density_g_per_cm3": 5.17, "formation_energy_eV_per_atom": -2.14, "band_gap_eV": 1.07, "least_direct_gap_eV": 1.07, "magnetic_order": "none"}, "measured": ["Measured at 100 K: a = 11.478 Å, b = 8.201 Å and c = 7.380 Å (Raw and Ibers, Acta Crystallographica E, 2011; COD 2232987). The relaxed volume is 2.0% smaller. In the measured cell, the relaxed fractional coordinates put every atom within 0.05 Å of its measured place."], "notes_on_the_results": {"notes": ["Relaxed La₂ZrS₅: space group Pnma, 32 atoms in the primitive cell, 21.27 Å³ per atom, 5.17 g/cm³", "Neighbours: La has 9 S at 2.86 to 3.31 Å. Zr has 7 S at 2.57 to 2.73 Å. S1 has 1 Zr at 2.70 Å and 4 La (2 at 2.86 and 2 at 2.91 Å). S2 has 1 Zr at 2.59 Å and 4 La (2 at 2.96 and 2 at 3.00 Å). S3 has 1 Zr at 2.58 Å and 4 La (2 at 2.93 and 2 at 2.95 Å). S4 has 2 Zr at 2.57 and 2.73 Å (107° apart) and 3 La (1 at 3.04, 1 at 3.07 and 1 at 3.31 Å). The shortest La–Zr distance is 3.94 Å and La–La 3.97 Å.", "Formation energy: −2.140 eV per atom, from double hcp La (space group P6_3/mmc), hcp Zr (space group P6_3/mmc) and orthorhombic S₈ (space group Fddd).", "Magnetism: no moments survive from a start with parallel spins.", "Band gap (vdW-DF-cx): 1.07 eV, direct, at Γ."]}, "run_times": {"this_calculation": ["The learned potential PET-MAD, first guess at the structure, which DFT may not use (32 atoms): 15 s on 4 vCPUs (AMD EPYC).", "VASP, vdW-DF-cx single point, 2 runs (32 atoms): 5.0 min (36 k-points) and 5.4 min (8 k-points, spin-polarised, light settings) on 32 vCPUs.", "The learned potential PET-OMat, finite-difference Hessian to precondition DFT's relaxation (32 atoms): 12 s on 4 vCPUs (AMD EPYC).", "VASP, vdW-DF-cx relaxation (32 atoms, 8 k-points, 6 steps): 13 min on 32 vCPUs (Intel Xeon).", "VASP, vdW-DF-cx single point with band energies (32 atoms, 18 k-points, bands at 65 k-points): 20 min on 32 vCPUs (Intel Xeon).", "Together these used 23 vCPU-hours."]}}